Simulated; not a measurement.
{"formula": "Hf4Fe3Ni", "space_group": "Pmmm", "property": "magnetic ordering temperature, exchange couplings and magnons", "method": {"name": "r²SCAN linear response, with a classical Monte Carlo", "program": "The DFT code and UppASD 6.0.2"}, "notes": ["The spins are turned slightly, with all the electrons free to relax, and the energy is mapped on E = −Σ J e·e over pairs of unit vectors, so a positive J favours parallel spins.", "The model leaves out anisotropy, which can hold a collinear order against a small gain.", "The Curie–Weiss temperature is much rougher than an ordering temperature, and can have the wrong sign where couplings compete.", "A coupling's neighbours are the number of such pairs that an atom of its first site has, on average.", "An element's sites are numbered as they come in the structure.", "The values leave out spin–orbit coupling.", "The remaining notes are on the crystal's structure and ground state.", "r²SCAN puts the magnetic metals Cr, Fe and Co too low in energy beside many of their compounds, so one that has been made can seem unstable, most of all where that element is among its competing phases.", "r²SCAN can give a metal moments that are too large, or that the real one lacks, and can choose the wrong order."], "caution": "Some of these results are doubtful; see the notes after them.", "structure": {"cell": {"a": 3.162, "b": 4.456, "c": 8.884}, "sites": [["Hf", "1a", 0, 0, 0], ["Hf", "1c", 0, 0, 0.5], ["Hf", "2r", 0, 0.5, 0.2451], ["Fe", "1f", 0.5, 0.5, 0], ["Fe", "2s", 0.5, 0, 0.2521], ["Ni", "1h", 0.5, 0.5, 0.5]], "relaxed_in": "r²SCAN", "starting_structure": "a calculated one from the Alexandria database"}, "values": {"curie_temperature_K": null, "mean_field_temperature_K": null, "curie_weiss_temperature_K": 423, "model_keeps_the_order": false, "magnon_bandwidth_meV": null, "mean_spins_with_what_they_induce_μB": {"Fe1": 0.57, "Fe2": 0.68}, "chief_couplings": [{"pair": "Fe1–Fe2", "distance_Å": 3.16, "neighbours": 4, "J_meV": 18.7}, {"pair": "Fe1–Fe2", "distance_Å": 4.47, "neighbours": 8, "J_meV": -1.2}, {"pair": "Fe1–Fe1", "distance_Å": 3.16, "neighbours": 2, "J_meV": 18.5}, {"pair": "Fe1–Fe1", "distance_Å": 6.32, "neighbours": 2, "J_meV": 7.9}, {"pair": "Fe2–Fe2", "distance_Å": 3.16, "neighbours": 2, "J_meV": 19.8}, {"pair": "Fe2–Fe2", "distance_Å": 6.27, "neighbours": 2, "J_meV": 12.0}, {"pair": "Fe2–Fe2", "distance_Å": 6.32, "neighbours": 2, "J_meV": 9.6}, {"pair": "Fe2–Fe2", "distance_Å": 6.32, "neighbours": 2, "J_meV": 7.1}]}, "ground_state": {"method": "r²SCAN", "program": "dft", "energy_above_hull_meV_per_atom": 71, "magnetic_order": "ferromagnetic"}, "notes_on_the_results": {"notes": ["In this calculation it is a metal. The moments on Hf1 (0.51 μB), Hf2 (0.28 μB), Hf3 (0.41 μB) and Ni (0.41 μB) count as induced, and not as spins. Induced moments are by Hirshfeld's partitioning.", "All of one atom's couplings add up to: Fe1 +117, Fe2 +108 meV. The model fades them out between 12 and 24 Å, and each sum is of the faded ones, though the chief couplings are given whole.", "Cooled in UppASD, the model ends in a spiral or canted state, 3.3 meV per spin below this order. That gain is 5.6% of the cooled state's energy. In that state the Fe1–Fe2 pairs at 3.16 Å that are parallel in this order have a mean cosine of +0.32, and the Fe2–Fe2 pairs at 5.46 Å that are parallel in this order have a mean cosine of −0.80.", "In a classical Monte Carlo (UppASD) the cooled state orders at 395 K, against 508 K in mean field. Since that state isn't the collinear order that was calculated, neither of its temperatures is given as a value. Couplings from small turns may not hold so far from the calculated order, so they suggest only that turning some spins would lower it. Moments this small change their size as they turn, which the model leaves out, so the temperatures may be wrong by a factor of two or more.", "The response is on a k-mesh of 768 points, with a smearing of 0.1 eV.", "A metal's distant couplings converge slowly. In our test on 142 metals of up to 16 atoms, by the force theorem, a k-mesh 1.5 times as fine, with the couplings faded out by 36 Å, changed the mean-field temperature by a median 1%. It changed those stiffnesses and magnon speeds that we would give as values by a median 3%, and one in ten by over 14%, and it reversed the order's stability against small turns in 9 of the metals."]}, "run_times": {"this_property": ["r²SCAN single point (8 atoms, 150 k-points, spin-polarised, light settings): 16 s on 4 vCPUs (AMD EPYC).", "r²SCAN single point with exchange couplings (8 atoms, 768 k-points, spin-polarised): 9.9 min on 16 vCPUs (Intel Xeon).", "UppASD, classical Heisenberg Monte Carlo temperature scan with the model's ground state (3 spins and 2,086 couplings per cell, supercells of some thousands of spins): 4.8 min on 4 vCPUs (Intel Xeon).", "Together these used 3.0 vCPU-hours."]}}